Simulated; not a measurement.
{"what": "the Ti 2p XPS line, atom by atom", "series": ["the Ti 2p line in this stack, by the atom's bonds and depth, with typical atoms of the commonest and the most unlike bondings", "the Ti 2p line of Ti in each bonding at an interface, from that of the TiN electrode there, by the stack"], "stack": "amorphous HfO₂ between TiN(001) electrodes", "model": "The clean cell has 289 atoms and an area of 116 Å², with sides of 10.8 and 10.8 Å. It repeats the electrode and the oxide with no vacuum, so it's a shorted capacitor with two interfaces, whose outer planes of metal are 18.8 Å apart. The electrode is 5 atomic planes of rock-salt TiN(001). It has r²SCAN's lattice. The oxide has its exact formula, with no further oxygen for the electrode. So thin a glass lies partly in layers along the electrodes. The learned potential PET-MAD melted the oxide and cooled it over 19 ps to its bulk's density, with springs that kept the electrode whole and the layers from mixing. r²SCAN took the lowest of 3 such stacks, tried 14 local disturbances on it (none of the last round lowered it by over 0.06 eV), and relaxed its atoms and period. It is one model, and a real interface has many structures. A barrier comes from a straight line through the oxide's inner potentials, extended towards the metal, though in a glass they can bend. ", "method": "XPS binding energies by ΔSCF in VASP 6.6.1, with plane waves to 420 eV and PAW potentials, in the meta-GGA r²SCAN, the meta-GGA LAK and the GGA PBEsol, each self-consistent. A binding energy is the total energy with one core electron taken from one atom, less the ground state's, with the atoms held. The valence electrons relax about the hole. The hole is spherical and has no spin, and the other core electrons are frozen, so there are no multiplets, spin–orbit splittings, satellites or widths. The structures were relaxed beforehand in our DFT code's r²SCAN. The runs have the one k-point (¼, ¼, 0), 0.2 eV of Gaussian smearing and no spin. The electron goes to the Fermi level, so the cell stays neutral. The hole's periodic images are removed by this study's own model of a Gaussian charge between grounded plates, with the oxide's calculated optical permittivity. The metal's electrons screen the hole, partly on its own atom, whose gain is counted in the bands within about 1 eV of the Fermi level. Holes are made only in the metal and within about 5.5 Å of it, since in so small a cell a further one and its images can pull the oxide's conduction band down to the Fermi level. The PAW files are Hf_sv_GW, N, O and Ti_sv. Where mixing didn't settle, a run went on by direct minimisation, and any error from FEXCP is that first try's.", "known_errors": "Against measurements, this study's HSE06 values (r²SCAN's at metals) were off on average by 0.32 eV (28.4%) in 55 shifts of atoms at interfaces or defects (with the right sign in 50 of the 51 of 0.3 eV or more), 0.33 eV (12.1%) in 16 shifts between layers (with the right sign in 16 of the 16 of 0.3 eV or more) and 0.42 eV (42% of a typical shift of 1 eV) in 38 lines counted from another element's or from a metal's Fermi level. Our marks are 25% with nine right signs in ten for each of the first two groups, and 0.5 eV for the third. By those, the first misses. Without GeO₂'s values, whose miss led us to change Ge's PAW file, the first group was 0.29 eV (26.6%) off, and the first misses. 49 more measured values have no calculated one. A measured peak's assignment to a bonding is itself often inferred, and some were measured on another shell, as Ga's and Ge's 3d. As a test of the frozen core, HSE06's shifts between gas molecules were set against all-electron ΔSCF in PySCF: Ti 2p was, in one shift, 0.29 eV (7%) too large. The oxide's binding energies include this model's interface dipole, and are probably too high: against 18 measurements, such stacks' barriers for electrons in our DFT code's HSE06 were 0.8 eV off on average (25%) with oxidised interfaces and 1.3 eV (42%) with stoichiometric ones, mostly too low. In r²SCAN, in two stacks on Ru, a 4 × 4 mesh of k-points lowered the metal's line by 0.12 to 0.13 eV, which can be most of a metal atom's shift, and six of the oxide's by up to 0.06 eV (6% of a shift of 1 eV). In four stacks, twice the area moved eight of the oxide's lines by −0.07 to +0.12 eV. It raised most those whose hole draws part of an electron into the oxide, as happens where the barrier is low. ", "conventions": "A shift is positive where the binding energy is higher, and counts from a layer's mean line in the clean stack: Ti 2p from that of the electrode. A mean line is that of the layer's regular inner atoms, with their mean initial state and the mean screening of up to three of them. In the oxide they are those 3 to 5.5 Å from the metal, which screens them more than it would a thick film, and so unevenly that this zero is uncertain by a few tenths of an eV. A shift's initial-state part is that of the core's Kohn–Sham level in the ground state, and its final-state part is the rest, which comes from how the hole is screened. Each binding energy is calculated as a difference from the same line in a gas, and put on an absolute scale by the measured Ti 2p₃/₂ at 465.4 eV in TiCl₄ (as given in Kahk, Faraday Discuss., 236, 364, 2022). A shift uses no measured value. Bader charges are our DFT code's, in r²SCAN, without the hole. Atoms keep their numbers in the clean stack. A depth counts from the plane that divides two layers, which an interface's own atoms can lie on either side of.", "mean_lines": [{"line": "Ti 2p", "layer": "electrode", "inner_atoms": 13, "of_which_a_hole_counts_in_the_mean": 1, "shift_eV": "the zero", "Ti 2p₃/₂ binding energy from the Fermi level, eV": {"r²SCAN": 455.18, "LAK": 455.05, "PBEsol": 455.61}, "standard_deviation_of_their_initial_state_shifts_in_PBEsol_eV": 0.03}], "atoms_with_a_hole": [{"atom": "Ti78", "place": "4.2 Å into the electrode from the electrode's outer plane at interface 1", "bonds_angstrom": {"N51": 2.089, "N59": 2.107, "N103": 2.108, "N75": 2.117, "N53": 2.117, "N63": 2.128}, "bader_charge": 1.85, "Ti 2p shift, eV": {"r²SCAN": -0.01, "LAK": -0.01, "PBEsol": -0.01}, "parts_of_PBEsol's_shift_eV": {"initial_state": -0.01, "final_state": 0.0}, "Ti 2p₃/₂ binding energy from the Fermi level, eV": {"r²SCAN": 455.17, "LAK": 455.04, "PBEsol": 455.6}}, {"atom": "Ti119", "place": "in the electrode's outer plane at interface 1", "bonds_angstrom": {"N85": 1.974, "N114": 2.066, "N115": 2.107, "N108": 2.128, "N127": 2.129}, "bader_charge": 1.76, "Ti 2p shift, eV": {"r²SCAN": -0.2, "LAK": -0.2, "PBEsol": -0.2}, "parts_of_PBEsol's_shift_eV": {"initial_state": -0.22, "final_state": 0.02}, "Ti 2p₃/₂ binding energy from the Fermi level, eV": {"r²SCAN": 454.98, "LAK": 454.85, "PBEsol": 455.41}}, {"atom": "Ti126", "place": "in the electrode's outer plane at interface 1", "bonds_angstrom": {"N106": 2.071, "N122": 2.1, "O184": 2.107, "N115": 2.123, "N92": 2.134, "N114": 2.164}, "bader_charge": 1.94, "Ti 2p shift, eV": {"r²SCAN": 0.31, "LAK": 0.33, "PBEsol": 0.26}, "parts_of_PBEsol's_shift_eV": {"initial_state": 0.32, "final_state": -0.06}, "Ti 2p₃/₂ binding energy from the Fermi level, eV": {"r²SCAN": 455.49, "LAK": 455.38, "PBEsol": 455.87}}], "agreement_of_the_functionals_on_those_shifts": {"margin": 0.1, "all methods": {"on_each_atom's_sign": {"agree": 2, "disagree": 0, "too_close_to_tell": 1}, "on_each_pair's_order": {"agree": 3, "disagree": 0}}, "LAK against r²SCAN": {"on_each_atom's_sign": {"agree": 2, "disagree": 0, "too_close_to_tell": 1}, "on_each_pair's_order": {"agree": 3, "disagree": 0}, "mean_difference": 0.00667, "mean_absolute_difference_as_percent_of_the_mean_size": 3.8, "mean_absolute_difference_in_changes_between_atoms_as_percent_of_their_mean_size": 3.9}, "PBEsol against r²SCAN": {"on_each_atom's_sign": {"agree": 2, "disagree": 0, "too_close_to_tell": 1}, "on_each_pair's_order": {"agree": 3, "disagree": 0}, "mean_difference": -0.0167, "mean_absolute_difference_as_percent_of_the_mean_size": 9.6, "mean_absolute_difference_in_changes_between_atoms_as_percent_of_their_mean_size": 9.8}}, "PBEsol's initial-state shifts of all the Ti atoms, with no hole": [{"layer": "electrode", "bonded_to": "five N", "atoms": 1, "mean_eV": -0.22}, {"layer": "electrode", "bonded_to": "six N", "atoms": 39, "mean_eV": -0.09, "range_eV": [-0.21, 0.04]}, {"layer": "electrode", "bonded_to": "five N and one O", "atoms": 25, "mean_eV": 0.09, "range_eV": [-0.08, 0.33]}], "median minutes for one hole on 32 CPUs, with each functional starting from the last one's orbitals": {"PBEsol": 15.3, "r²SCAN": 12.2, "LAK": 12.1}, "run_times": ["single points of the ground state in VASP, in PBEsol, then r²SCAN, then LAK (289 atoms): 1,468 s on 32 vCPUs (Intel Xeon).", "single points with a core hole in VASP, in PBEsol, then r²SCAN, then LAK, 3 runs (289 atoms): 1,708 to 2,709 s each on 32 vCPUs (AMD EPYC, Intel Xeon)."]}